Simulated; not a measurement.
{"formula": "C8H12N2O4S2Zn", "space_group": "P2_1", "property": "spin–orbit splittings at the band edges", "method": {"name": "r²SCAN with spin–orbit coupling", "program": "dft", "known_error": "In our tests on 11 semiconductors with no atom heavier than tellurium, r²SCAN's split-off energies were typically 5% under the measured ones (in Carrier and Wei, arXiv:cond-mat/0403409), while its gaps are usually too narrow, and its spin splittings have had only one test against measurement (Sakano et al., arXiv:1205.3005)."}, "notes": ["The bands, and so the gap, were made self-consistent with spin–orbit coupling, with no atom moved.", "Coordinates of k are in the reciprocal axes of the conventional cell.", "The remaining notes are on the crystal's structure and ground state.", "The gap in r²SCAN+rVV10 is typically 20 to 30% too narrow, by our tests."], "structure": {"cell": {"a": 9.553, "b": 5.609, "c": 10.261, "beta": 93.64}, "sites": [["N", "2a", 0.1529, 0, 0.1881], ["N", "2a", 0.1657, 0.2466, 0.7243], ["H", "2a", 0.0917, 0.1445, 0.1633], ["H", "2a", 0.1365, 0.9768, 0.9835], ["H", "2a", 0.1741, 0.9395, 0.6111], ["H", "2a", 0.185, 0.2966, 0.8196], ["H", "2a", 0.2025, 0.8915, 0.7833], ["H", "2a", 0.2648, 0.5722, 0.7037], ["H", "2a", 0.2593, 0.2596, 0.3045], ["H", "2a", 0.3208, 0.9597, 0.3303], ["H", "2a", 0.3515, 0.2677, 0.4856], ["H", "2a", 0.3737, 0.8682, 0.9561], ["H", "2a", 0.3905, 0.7101, 0.1058], ["H", "2a", 0.455, 0.439, 0.5988], ["Zn", "2a", 0.0501, 0.7668, 0.3032], ["C", "2a", 0.1273, 0.6207, 0.0545], ["C", "2a", 0.1305, 0.5201, 0.5346], ["C", "2a", 0.1848, 0.8758, 0.0652], ["C", "2a", 0.2224, 0.0096, 0.7022], ["C", "2a", 0.2344, 0.4212, 0.641], ["C", "2a", 0.2817, 0.0907, 0.2578], ["C", "2a", 0.3444, 0.8674, 0.0568], ["C", "2a", 0.3679, 0.3139, 0.5882], ["O", "2a", 0.0026, 0.5201, 0.5547], ["O", "2a", 0.081, 0.5256, 0.1561], ["O", "2a", 0.1324, 0.5224, 0.9465], ["O", "2a", 0.1823, 0.6073, 0.4345], ["S", "2a", 0.41, 0.0499, 0.6846], ["S", "2a", 0.4102, 0.1345, 0.1374]], "relaxed_in": "r²SCAN+rVV10", "starting_structure": "a measured one from the Crystallography Open Database"}, "values": {"r²SCAN_gap_without_the_coupling_eV": 4.36, "r²SCAN_gap_with_the_coupling_eV": 4.36, "valence_top_at": "near k = (0, 0.46, 0.46)", "conduction_bottom_at": "near k = (0.5, 0.33, −0.5)", "valence_spin_splitting_meV": 1, "conduction_spin_splitting_meV": 0}, "ground_state": {"method": "r²SCAN+rVV10", "program": "dft", "energy_above_hull_meV_per_atom": 191, "magnetic_order": "none"}, "notes_on_the_results": {"notes": ["Without the coupling, neither edge is a threefold level that lies clear of the other bands, so no split-off energy is given.", "Spins at the valence edge: the band's two branches lie within 1 meV of each other. The edge lies 0.053 Å⁻¹ from the zone-boundary point k = (0, 0.5, 0.5), where time reversal makes them meet, and 2.7 meV higher than the band there. That is more than the splitting, so the edge has been moved by something else, and no linear coefficient describes it.", "Spins at the conduction edge: the band's two branches lie within 1 meV of each other. The edge lies 0.187 Å⁻¹ from the zone-boundary point k = (0.5, 0.5, −0.5), where time reversal makes them meet, and 43 meV lower than the band there. That is more than the splitting, so the edge has been moved by something else, and no linear coefficient describes it."]}, "run_times": {"this_property": ["r²SCAN single point, 2 runs (58 atoms): 13 s (18 k-points) and 31 s (72 k-points) on 16 vCPUs (AMD EPYC).", "r²SCAN single point with band energies, 4 runs (58 atoms, 18 k-points): from 17 s (bands at 15 k-points) to 47 s (bands at 68 k-points) on 16 vCPUs (AMD EPYC), summing to 2.0 min.", "r²SCAN+SOC single point with band energies (58 atoms, 18 k-points, with a search for the band edges over many further k-points): 2.5 min on 16 vCPUs (AMD EPYC).", "Together these used 85 vCPU-minutes."]}}